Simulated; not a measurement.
{"formula": "YbThGe2O7", "space_group": "C2", "property": "optical response and colour of a metal", "method": {"name": "r²SCAN", "program": "dft", "known_error": "In our tests on 21 metals, its reflectance near 633 nm missed the measured one by 4 percentage points in the median, but by 19 to 28 in copper, TiN and AuAl₂, and in an earlier test by 38 in VN."}, "notes": ["The spectrum is that of independent particles, without local fields or spin–orbit coupling. The free electrons' damping isn't calculated, but taken as 0.1 eV. The transitions between bands are smeared by 0.1 eV, and their lifetimes, which would smooth peaks and dips, are left out.", "A reflectance is a flat surface's at normal incidence, and the colour is that of its mirror reflection in daylight. They and ε are means over polarisations. The film is free-standing and has that mean ε, and the sunlight is AM1.5G. The sphere is far smaller than the wavelength, and a value for a range is a mean over photon energy. The dip is the lowest clear local minimum from 390 to 750 nm, and its place is only rough.", "Correlation, which makes the electrons of a narrow f band heavier, is left out, so the real plasma energies are probably lower. r²SCAN misplaces the f levels of Yb, so the transitions from or to them are unreliable.", "The remaining notes are on the crystal's structure and ground state.", "r²SCAN binds trivalent Yb too weakly, by about 0.6 eV for each Yb atom beyond its usual error, and divalent YbCl₂ by 0.4, in our tests against measurement."], "caution": "Some of these results are doubtful; see the notes after them.", "values": {"unscreened_plasma_energy_of_free_electrons_eV": null, "polarisation_of_plasmon_and_onset": "none, as they are those of the mean ε", "lowest_plasmon_eV": null, "interband_onset_eV": null, "reflectance_percent": {"450 nm": 8, "550 nm": 6, "633 nm": 11, "650 nm": 11}, "permittivity_at_633_nm": {"ε1": 2.4, "ε2": 1.6}, "dip_in_reflectance": {"wavelength_nm": 570, "reflectance_percent": 6}, "interband_ε2": {"0.5 eV": 4.9, "0.75 eV": 1.6, "1 eV": 1.6, "1.25 eV": 1.7, "1.5 eV": 1.6, "2 eV": 1.4, "3 eV": 0.29, "5 eV": 0.3}, "colour_CIELAB": {"L*": 32, "a*": 6, "b*": -2, "C*": 7}, "sunlight_absorbed_by_an_opaque_piece_percent": 90, "daylight_through_a_10_nm_film_percent": 92, "width_of_hyperbolic_range_eV": 0.0, "absorption_of_a_small_sphere_in_water_um2_per_um3": {"400 to 700 nm": 3.9, "700 to 1350 nm": 4.8}, "mean_interband_ε2_from_800_to_2500_nm": 1.9}, "structure": {"cell": {"a": 7.187, "b": 9.291, "c": 4.996, "beta": 101.58}, "sites": [["Yb", "2a", 0, 0, 0], ["Th", "2a", 0, 0.6049, 0], ["Ge", "4c", 0.2238, 0.3058, 0.4147], ["O", "2b", 0, 0.3407, 0.5], ["O", "4c", 0.1113, 0.7979, 0.2763], ["O", "4c", 0.2378, 0.15, 0.2217], ["O", "4c", 0.2458, 0.4594, 0.218]], "relaxed_in": "r²SCAN", "starting_structure": "a calculated one from the Alexandria database"}, "ground_state": {"method": "r²SCAN", "program": "dft", "energy_above_hull_meV_per_atom": 131, "magnetic_order": "none", "kind_of_order_is_decided_in_this_method": false}, "notes_on_the_results": {"notes": ["In this method it is a semimetal, whose few free carriers depend on how the Fermi level is smeared. Their plasma energy comes out about 0.5 eV, which is too rough to count as a value, and the plasmon gets none either.", "The mean ε₂ of the transitions between bands is already over 1 at 0.3 eV, the lowest energy that is looked at, so no onset is given. But it falls under 1 higher up. Counting only energies below 5 eV, it stays there longest from 2.07 eV, and that stretch ends at 5.91 eV.", "At 633 nm, depending on the polarisation, the reflectance runs from 7 to 15%, a contrast of 8 points.", "Between 0.5 and 5 eV, a small sphere of it in water absorbs with its most prominent peak at 0.54 eV, where its cross-section for each volume is 10 μm² per μm³ and ε is −2.0 + 4.7i for the polarisation that absorbs most. The sphere's plasmon needs ε₁ near −3.5 and a small ε₂.", "From 0.55 eV to 0.65 eV, ε₁ is negative for one polarisation and positive for another. But to count as hyperbolic it has to be larger in size than ε₂ in both, and no such range is 0.05 eV wide. Within that stretch it comes nearest at 0.59 eV, where ε is −1.0 + 3.5i at 12° from c and 0.79 + 2.5i at 23° from a.", "The remaining notes are on the crystal's structure and ground state.", "r²SCAN puts ytterbium's filled 4f states too high, which often closes a gap. In that functional the crystal's electrons nearly fill whole bands, so the real one may well be a semiconductor.", "Spin–orbit coupling takes the ground state's density of states at the Fermi level from 0.30 to 2.13 per eV per atom. So large a change may come from a sharp peak, and is then unreliable."]}, "run_times": {"this_property": ["r²SCAN single point with independent-particle optics (11 atoms, 384 k-points, 192-point k-mesh for the optics, 122 bands, k·p interpolation between the k-points): 36 s on 16 vCPUs (Intel Xeon)."]}}